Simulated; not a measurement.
{"step": "MoF6* + Si* → MoF5* + SiF*", "face": "Mo(111)", "about": "Part of a network of reactions for the thermal atomic layer deposition of Mo on itself. The slab was cut from the crystal at rev-vdW-DF2's lattice (a = 3.149 Å), and is 9.7 Å thick, with its lowest 50% of atoms held. In rev-vdW-DF2 its surface energy is 8% above that of the lowest face that was tried, (110). In rev-vdW-DF2's tests of this slab with Cl, CO and an adatom, a finer k-mesh than the energies' moved an energy of adsorption by up to 0.03 eV (1.5%), a wider cell (where the site was the same) by 0.010 eV (0.6%), and more held layers by 0.06 eV (3.7%), where the percentages are of those energies' mean size.", "method": "Plane-wave PAW DFT in our DFT code. rev-vdW-DF2 made the structures and vibrations, from starts that learned potentials proposed, and r²SCAN+rVV10, optB88-vdW and RPBE are single points on those structures. optB88-vdW is close kin to rev-vdW-DF2, so their agreement shows little, and RPBE has no dispersion, so it binds large fragments too weakly. A star marks what is adsorbed. Each fragment is alone in its cell on a clean face, where a film that grows is crowded and rough. Energies are electronic, with no zero-point energy unless they say so. The slab is Mo84, with its lowest 42 atoms held, in a cell of 1.20 nm² by 27.5 Å, with a dipole correction. Its k-mesh is 2×2 shifted for structures and 3×3 shifted for energies, which are extrapolated from a Gaussian smearing of 0.2 eV. Each energy had a search for lower electronic states. rev-vdW-DF2's also tested for a magnet, and the other methods have spin only where it found one. Wavenumbers are with the slab held still, so by the reduced mass the stretch of a bond to one of its atoms is too low, by up to about half where that atom is much the lighter. Reactants and products are each at their lowest found, and apart, from runs that aren't among those timed here. For a metal complex that any cycle doses, a whole silane, H2, O2, O3 and N2O, that is only among the forms in which it lands from the gas. Atoms count as bonded within 1.22 times the sum of their covalent radii plus 0.1 Å, and hollows of different stacking aren't told apart.", "search": "The learned potential PET-MAD began 18 scans and 40 guesses with the bonds half made, and refined the lowest, which it also tried at 24 other places. Another learned potential climbed from 32 copies of the lowest tops. DFT tried 2 of the lowest paths, and a lower one may exist. Moves between sites and conformers are taken to be faster than the step. One calculator jumped between all these structures, which is the likely cause of any warning on its trajectory's energy.", "known_errors": ["Against 15 barriers of small molecules on Ru, Rh, Ir and NiAl, derived from measurements (three are those of functionals that match molecular beams, one of them RPBE), the mean absolute error was 0.41 eV (46% of the mean size) in rev-vdW-DF2, 0.50 (55%) in r²SCAN+rVV10, 0.35 (39%) in optB88-vdW and 0.16 (18%) in RPBE. On average rev-vdW-DF2 put the 7 from the gas 0.56 eV (77%) too low, the 5 splittings on the surface 0.29 eV (31%) too low and the 3 recombinations 0.28 eV (22%) too high. In rev-vdW-DF2, 29 differences between them of over 0.2 eV (0.87 on average) were 58% off, and 86% had the right sign. So rev-vdW-DF2 missed our pass mark (0.2 eV and 25%, with differences under 50% off and 85% right in sign). RPBE met it. Trends between faces are barely tested. No measured case had a halogen, a precursor or a large ligand, or was on Mo or a silicide.", "In all 26 whole reactions that were checked against tabulated enthalpies (of metal halides, carbonyls and RuO₄), all four methods put the way from the gaseous precursor to the film too far uphill, by a mean 1.6 to 1.9 eV a molecule (47% to 57% of the mean size). Their spread doesn't show this error, and how it's shared among the steps is unknown.", "A random 162 steps were searched again on PET-MAD alone, about three times as hard and from another seed. In rev-vdW-DF2 its top was over 0.1 eV lower (about 14% of a typical barrier) in 24, and that much higher in 11. Only 10 of the lower ones were converged saddles that lead to the products, and those were at most 0.5 eV lower.", "As a test of the program alone, VASP made r²SCAN+rVV10 single points on the same structures for 1099 steps of smaller fragments without spin. Its barriers differed from our DFT code's by a mean 0.004 eV (0.6% of their mean size), and by at most 0.03."], "outcome": "On the lowest proposed path DFT couldn't converge this step's saddle, so the barrier is only an estimate, which may be too high or too low. The top is no stationary point: DFT relaxed it with its reacting coordinates held where PET-MAD's path was highest, and with springs on any other bond within the adsorbate that was about to part. Its distances from the slab were held too, as a first relaxation slid away from that point or was otherwise unsound. ", "reaction_energy_eV": {"rev-vdW-DF2": -1.88, "r²SCAN+rVV10": -1.91, "optB88-vdW": -1.71, "RPBE": -1.22, "range": "0.69 eV, 41% of their mean size (0.20 eV without RPBE)", "signs": "agree"}, "in_rev-vdW-DF2": {"apart": {"MoF6*": "F to 1 Mo (×3)", "Si*": "Si to 7 Mo", "MoF5*": "Mo to 7 Mo; F to 2 Mo (×2); F to 1 Mo (×2)", "SiF*": "Si to 7 Mo"}, "at_the_top": {"bonds_to_the_slab_Å": {"F3–Mo(s)": [2.22, 2.33], "F4–Mo(s)": [2.29, 2.31], "F5–Mo(s)": [2.11], "F6–Mo(s)": [2.15, 2.35], "Si8–Mo(s)": [2.5, 2.6, 2.67, 2.71, 2.88, 2.95, 2.97]}, "own_bonds_Å": {"Mo1–F2": 1.88, "Mo1–F3": 2.23, "Mo1–F4": 2.17, "Mo1–F5": 2.04, "Mo1–F6": 2.26, "Mo1–F7": 1.87}, "bader_charge_e": -2.35, "bader_charges_e": {"Mo1": 2.17, "F2": -0.59, "F3": -0.74, "F4": -0.75, "F5": -0.69, "F6": -0.75, "F7": -0.59, "Si8": -0.43}, "work_function_eV": {"clean": 4.27, "with_it": 5.3}, "d_band_centre_of_the_bonded_atoms_when_clean_eV": -0.16, "moment_of_the_cell_μB": 2.46, "largest_move_of_a_slab_atom_Å": 0.25, "wavenumbers_cm-1": "12 37 59 78 96 114 130 157 187 188 195 199 211 219 221 263 287 297 304 309 353 358 625 643", "structure_Å": "Mo1 0.00 0.00 2.60; F2 -1.20 0.55 3.94; F3 1.23 -1.49 1.48; F4 1.52 1.08 1.49; F5 -1.31 -1.50 2.12; F6 -1.60 1.06 1.41; F7 1.45 -0.14 3.78; Si8 0.80 4.42 0.81; Mo(s) 0.78 -2.33 -0.65; Mo(s) 2.51 -0.38 0.05; Mo(s) 1.65 2.05 -0.60; Mo(s) -1.80 -1.94 0.12; Mo(s) -2.57 0.53 -0.66; Mo(s) -0.87 2.56 0.06; Mo(s) 0.80 4.45 -1.69; Mo(s) 2.47 6.37 -0.67; Mo(s) -1.69 4.95 -0.68; Mo(s) -0.04 6.87 0.03; Mo(s) 3.33 4.00 0.05"}}, "notes": ["MoF6* is taken as it lands from the gas, with no full bond from its Mo to the slab. A form with one may be much lower, and may be the one in which it lands on another face."], "run_times": ["a search for a fragment's poses with the learned potential PET-MAD (91 atoms): 872 s on 16 vCPUs (Intel Xeon).", "a search for a step's saddles with the learned potential PET-MAD (92 atoms): 2,448 s on 16 vCPUs (Intel Xeon).", "rev-vdW-DF2 search for a saddle and its ends in our DFT code, with the learned potential PET-MAD choosing the steps, 3 runs (92 atoms): 881 to 21,814 s each on 16 vCPUs (Intel Xeon).", "rev-vdW-DF2 relaxation of a slab in our DFT code (84 atoms): 71 s on 16 vCPUs (Intel Xeon).", "rev-vdW-DF2 single point on a slab in our DFT code, with a search for lower electronic states, 3 runs (84 to 92 atoms): 73 to 2,693 s each on 16 vCPUs (AMD EPYC, Intel Xeon).", "r²SCAN+rVV10 single point on a slab in our DFT code, with a search for lower electronic states, 2 runs (84 to 92 atoms): 220 to 1,867 s each on 16 vCPUs (AMD EPYC, Intel Xeon).", "optB88-vdW single point on a slab in our DFT code, with a search for lower electronic states, 2 runs (84 to 92 atoms): 70 to 541 s each on 16 vCPUs (AMD EPYC).", "RPBE single point on a slab in our DFT code, with a search for lower electronic states, 2 runs (84 to 92 atoms): 80 to 404 s each on 16 vCPUs (AMD EPYC, Intel Xeon).", "searches for saddles and their ends with a learned potential, and not DFT (92 atoms): 29 s on one shared H100.", "rev-vdW-DF2 relaxation of a held top in our DFT code, with the learned potential PET-MAD choosing the steps (92 atoms): 220 s on 16 vCPUs (AMD EPYC).", "rev-vdW-DF2 force constants of an adsorbate by finite differences in our DFT code, 2 runs (92 atoms): 966 to 2,997 s each on 16 vCPUs (AMD EPYC, Intel Xeon)."]}